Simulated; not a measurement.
{"formula": "NaGaNpO5", "space_group": "C2/c", "property": "effective masses", "method": {"name": "r²SCAN without spin–orbit coupling or phonons, as the bare bands' conductivity masses, averaged over each edge's carriers at 300 K", "program": "The DFT code and BoltzTraP2 26.3.1"}, "notes": ["A carrier's mass is the harmonic mean over directions.", "The distance to the next band is the least at one k-point, among the states within 0.1 eV of the edge.", "The moments are held in their order, which a real crystal may have lost at 300 K. Another order, even of nearly the same energy, can halve or double a heavy mass.", "Values are capped at 50 mₑ. A heavier mass is only rough, and the interpolation's noise can make it far too light.", "In reality an actinide's 5f bands are much changed by spin–orbit coupling and by correlation, which are left out, so the figures for any edge that is made of them are only a rough guide.", "The remaining notes are on the crystal's structure and ground state.", "A partly filled 5f shell has several states in r²SCAN, and a calculation can end in one that is up to 0.1 eV per atom above the lowest, with another gap and another ranking of the magnetic orders.", "The ground state's moments on neptunium are the spins alone, without the orbital moments that spin–orbit coupling brings. The real moments on neptunium, and their order, may be quite different, or they may vanish.", "r²SCAN puts the filled 5f levels of neptunium too high and the empty ones too low, so the real gap may be much wider than r²SCAN's, as it was by 1.5 to 2 eV in our tests of three dioxides.", "With spin–orbit coupling a gap in r²SCAN is usually too narrow, so it needn't be nearer the real one than the gap without.", "r²SCAN can choose the wrong magnetic order, or give one to a crystal that really has none."], "caution": "Some of these results are doubtful; see the notes after them.", "structure": {"cell": {"a": 6.934, "b": 9.291, "c": 7.82, "beta": 114.96}, "sites": [["Na", "4e", 0, 0.3347, 0.25], ["Ga", "4e", 0, 0.6889, 0.25], ["Np", "4a", 0, 0, 0], ["O", "4e", 0, 0.0807, 0.25], ["O", "8f", 0.1122, 0.1969, 0.6229], ["O", "8f", 0.1939, 0.4361, 0.9168]], "relaxed_in": "r²SCAN", "starting_structure": "a calculated one from the Alexandria database"}, "values": {"electron_mass_mₑ": 3.6, "electron_masses_by_direction_mₑ": {"at 4° from c": 1.6, "along b": 7.3, "at 4° from the normal to the bc plane": 14}, "electron_density_of_states_mass_mₑ": 4.3, "effective_density_of_conduction_states_at_300_K_per_cm3": 2.2e+20, "distance_to_the_next_conduction_band_of_its_spin_eV": 0.0, "hole_mass_mₑ": "over 50", "hole_masses_by_direction_mₑ": {"at 8° from c": "over 50", "along b": "over 50", "at 8° from the normal to the bc plane": "over 50"}, "hole_density_of_states_mass_mₑ": 47, "effective_density_of_valence_states_at_300_K_per_cm3": 8e+21, "distance_to_the_next_valence_band_of_its_spin_eV": 0.0}, "ground_state": {"method": "r²SCAN", "program": "dft", "energy_above_hull_meV_per_atom": 67, "magnetic_order": "antiferromagnetic"}, "notes_on_the_results": {"notes": ["Holes: 2200 mₑ at 8° from c, 6900 along b and 19000 at 8° from the normal to the bc plane, with a harmonic mean of 4600. Their density-of-states mass, with all bands and valleys, is 46.5 mₑ. Two bands of one spin meet at the edge, to within 5 meV.", "The gap of these bands, 1.91 eV, is well under HSE06's, 3.66, so their edges may be other states than the real ones, or have other shapes.", "The magnetic cell is twice as large as the crystal's primitive cell. That folds the bands, so the next band can be the same one, brought from another wavevector.", "The remaining notes are on the crystal's structure and ground state.", "The ground state's band edges weren't searched for again with spin–orbit coupling, so its gap with that may be too wide."], "on_the_method": {"known_error": "We have no test on magnets or on bands as narrow as its electrons' and holes', whose masses depend strongly on the functional, and whose real carriers often hop as small polarons."}}, "run_times": {"this_property": ["r²SCAN single point with band energies, 6 runs (32 atoms, 90 k-points, spin-polarised): from 69 s (bands at 13 k-points) to 15 min (bands at 320 k-points) on 16 vCPUs (Intel Xeon), summing to 37 min.", "BoltzTraP2, band interpolation and Boltzmann transport (32 atoms, 24 bands, 277 irreducible k-points): 9 s on 4 vCPUs (AMD EPYC).", "Together these used 9.9 vCPU-hours."]}}